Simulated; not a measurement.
{"formula": "PdSeO3", "space_group": "C2/m", "property": "self-trapping of a carrier as a small polaron", "of": {"carrier": "electron"}, "method": {"name": "r²SCAN+rVV10 supercell at one k-point, searched from several distortions in PBEsol, with the carrier's self-interaction avoided by taking its energy from an orbital of the distorted, neutral cell and its forces from a run with a twentieth of it, and corrected for the cell's size", "program": "VASP 6.6.1, with our DFT code for the permittivities, and pydefect 0.10.1 for the correction", "known_error": "In 34 cases in oxides and halides, of which only three were free holes, it agreed with measurement on whether a carrier traps itself."}, "notes": ["A starting distortion around a single atom was calculated for Pd and Se, and for no other element."], "caution": "The crystal's structure or ground state is in some doubt; see the notes after the results.", "values": {"trapping_energy_eV": 0.0}, "structure": {"cell": {"a": 6.582, "b": 7.082, "c": 7.017, "beta": 117.35}, "sites": [["Pd", "4e", 0.25, 0.25, 0], ["Se", "4i", 0.1691, 0, 0.3556], ["O", "4i", 0.1136, 0, 0.8655], ["O", "8j", 0.2244, 0.3083, 0.7096]], "relaxed_in": "r²SCAN+rVV10", "starting_structure": "a calculated one from the Materials Project"}, "ground_state": {"method": "r²SCAN+rVV10", "program": "our DFT code", "energy_above_hull_meV_per_atom": 7, "magnetic_order": "none"}, "notes_on_the_results": {"notes": ["The supercell has 50 atoms, and its images lie 9.7 Å apart. In that cell, at one mean-value k-point, away from Γ, VASP relaxed three starting distortions with PBEsol, in which none bound the electron, and then the likeliest of them with r²SCAN+rVV10. In r²SCAN+rVV10, at that k-point, the undistorted cell's lowest empty orbital is 64% on Pd, 25% on O and 11% on Se, counting only what lies within spheres about the atoms, which would miss much of it if it is s-like.", "No self-trapped electron was found. Held on a single Pd (one with 4 O neighbours), it costs 0.17 eV more than a free electron at the conduction-band bottom, and is on the verge of spreading out. So the trapping energy is given as 0. A large polaron, wider than the cell, isn't ruled out.", "The remaining notes are on the crystal's structure and ground state.", "In our tests on compounds of Rh, Ir, Pd, Pt or Au with oxygen or a halogen, so narrow a gap in r²SCAN+rVV10 was typically 45 to 65% narrower than HSE06's, which may itself be too wide."]}, "run_times": {"this_property": ["Our DFT code, r²SCAN single point, 2 runs (10 atoms): 7 s (64 k-points) and 10 s (288 k-points) on 4 vCPUs (AMD EPYC).", "Our DFT code, r²SCAN single point with band energies (10 atoms, 144 k-points, bands at 258 k-points): 8 s on 16 vCPUs (AMD EPYC).", "Our DFT code, r²SCAN single point with band energies (10 atoms, 144 k-points, bands at 22 k-points): 7 s on 4 vCPUs (AMD EPYC).", "Our DFT code, r²SCAN DFPT Γ-point phonons, permittivity and Born charges with their ground state (10 atoms, 288 k-points, further k-points of its own for the field's response): 3.7 min on 16 vCPUs (Intel Xeon).", "pydefect, finite-size charge corrections, 2 runs: 2 to 3 s each on 4 vCPUs."]}}